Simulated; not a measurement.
{"formula": "Au2ZrGa", "space_group": "Fm-3m", "property": "Bader charges", "method": {"name": "r²SCAN, with Bader's analysis of the density", "program": "our DFT code", "known_error": "In our tests on over 100 crystals, our DFT code's and VASP's mean charges of an element differed by 0.01 e in the median, and by about 0.3 e at most, in perchlorates, where our DFT code's match a calculation with all the electrons."}, "notes": ["A Bader charge is not an oxidation state: in a salt it's usually smaller, and in an alloy it also counts how the atoms share the space.", "Our own script averages the atoms' charges, and gives any maximum of the density on a bond between two like atoms of a non-metal or metalloid to those atoms.", "Electrons between the atoms, as in an electride, count as an atom's unless the density has a maximum there.", "The values leave out spin–orbit coupling."], "structure": {"cell": {"a": 6.619}, "sites": [["Au", "8c", 0.25, 0.25, 0.25], ["Zr", "4a", 0, 0, 0], ["Ga", "4b", 0.5, 0.5, 0.5]], "relaxed_in": "r²SCAN", "starting_structure": "a calculated one from the Alexandria database"}, "values": {"mean_charges_e": {"Au": -1.06, "Zr": 1.79, "Ga": 0.34}, "mean_basin_volumes_Å3": {"Au": 22.2, "Zr": 13.3, "Ga": 14.8}}, "ground_state": {"method": "r²SCAN", "program": "our DFT code", "energy_above_hull_meV_per_atom": 95, "magnetic_order": "none"}, "run_times": {"this_property": ["Our DFT code, r²SCAN single point with Bader charges (4 atoms, 14×14×14 k-mesh): 15 s on 4 vCPUs (Intel Xeon)."]}}